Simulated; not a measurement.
{"formula": "Cu5O2(PO4)2", "space_group": "P-1", "property": "surface energy and band edges", "of": {"face": "(1 1 1)", "termination": "half a plane of Cu, with O at 0.56 Å beneath it as cut"}, "method": {"name": "r²SCAN on a slab", "program": "dft"}, "notes": ["The cut leaves half of one plane on each side, and a face that ends in a whole plane can have very different values.", "The slab is bare and stoichiometric. A learned potential (PET-OMat) chose its cut and starting positions, from which r²SCAN relaxed it, with its middle held.", "The remaining notes are on the crystal's structure and ground state.", "r²SCAN can choose the wrong magnetic order, or give one to a crystal that really has none."], "caution": "Some of these results are doubtful; see the notes after them.", "structure": {"cell": {"a": 5.244, "b": 5.263, "c": 7.627, "alpha": 82.74, "beta": 89.67, "gamma": 68.25}, "sites": [["Cu", "1a", 0, 0, 0], ["Cu", "2i", 0.1181, 0.7497, 0.638], ["Cu", "2i", 0.2846, 0.3824, 0.0544], ["P", "2i", 0.4505, 0.844, 0.2893], ["O", "2i", 0.0474, 0.6829, 0.8847], ["O", "2i", 0.189, 0.8993, 0.3988], ["O", "2i", 0.3034, 0.3766, 0.6111], ["O", "2i", 0.378, 0.7523, 0.1129], ["O", "2i", 0.4927, 0.8902, 0.7601]], "relaxed_in": "r²SCAN", "starting_structure": "a measured one from the Crystallography Open Database", "slab": {"atoms": 170, "thickness_A": 19.5, "surface_cell": {"a": 5.89, "b": 16.94, "gamma": 84.5}}}, "values": {"surface_energy_J_per_m2": null, "ionisation_energy_eV": null, "electron_affinity_eV": null}, "ground_state": {"method": "r²SCAN", "program": "dft", "energy_above_hull_meV_per_atom": 6, "magnetic_order": "antiferromagnetic"}, "notes_on_the_results": {"notes": ["The slab, or the cell that it's set against, may not have kept the crystal's state of spins and orbitals, since the slab has under a quarter of that cell's gap. So its figures are unreliable, and none is given as a value.", "The cut breaks 8.0 Cu–O (1.92 to 2.27 Å) bonds per nm², besides 4.0 Cu–O (2.56 Å) contacts, for the two new faces together.", "The remaining notes are on the crystal's structure and ground state.", "Without a U, the gap in r²SCAN of a compound with moments on an open d shell can be several times too narrow."], "on_the_method": {"known_error": "None applies, since it gives no value."}}, "run_times": {"this_property": ["The learned potential PET-OMat, first guess at the structure, which DFT may not use (34 atoms): 10 s on 4 vCPUs (Intel Xeon).", "The learned potential PET-OMat, screening and relaxations of candidate slabs, 5 runs: from 10 s (at most 96 atoms) to 24 min (at most 200 atoms, 14 faces) on 16 vCPUs (AMD EPYC), summing to 31 min.", "r²SCAN relaxation in a fixed cell, 8 runs (spin-polarised, cell with vacuum): from 50 s (34 atoms, 16 k-points, 4 steps) to 13 min (170 atoms, 8 k-points, 6 steps) on 16 vCPUs (AMD EPYC), summing to 53 min.", "r²SCAN relaxation in a fixed cell (170 atoms, 21 k-points, spin-polarised, cell with vacuum, 7 steps): 19 min on 32 vCPUs (AMD EPYC).", "r²SCAN single point, 17 runs (spin-polarised): from 19 s (34 atoms, 80 k-points) to 9.4 min (170 atoms, 10 k-points, cell with vacuum) on 16 vCPUs (AMD EPYC), summing to 53 min.", "r²SCAN single point, 3 runs (40 k-points, spin-polarised, cell with vacuum): from 8.3 min (102 atoms) to 30 min (170 atoms) on 32 vCPUs, summing to 55 min.", "r²SCAN single point with band energies, 4 runs (spin-polarised): from 14 s (34 atoms, 24 k-points, bands at 1 k-point) to 21 min (170 atoms, 10 k-points, bands at 22 k-points, cell with vacuum) on 16 vCPUs (AMD EPYC), summing to 47 min.", "r²SCAN single point with band energies (170 atoms, 40 k-points, bands at 22 k-points, spin-polarised, cell with vacuum): 22 min on 32 vCPUs (Intel Xeon).", "HSE06 single point with band energies (34 atoms, 24 k-points, bands at 5 k-points, spin-polarised): 2.6 min on 16 vCPUs (AMD EPYC).", "HSE06 single point (34 atoms, 16 k-points, spin-polarised, cell with vacuum): 38 min on 16 vCPUs (AMD EPYC).", "HSE06 single point, with its SCF unconverged (102 atoms, 8 k-points, spin-polarised, cell with vacuum): 44 min on 32 vCPUs (Intel Xeon).", "HSE06 single point, out of memory (102 atoms, 8 k-points, spin-polarised, cell with vacuum): 67 s on 16 vCPUs (AMD EPYC).", "HSE06 single point, 2 runs (102 atoms, 6 k-points, spin-polarised, cell with vacuum): 22 min each on 16 vCPUs (AMD EPYC).", "Together these used 147 vCPU-hours.", "These runs were for 5 cuts of its faces together."]}}